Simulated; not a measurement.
{"formula": "Ti8Zn2C3N3", "space_group": "P-3m1", "property": "electric field gradients and quadrupole couplings", "method": {"name": "r²SCAN", "program": "dft", "known_error": "In our tests on 74 crystals, 83 quadrupole couplings of various elements lay typically 10% from the measured ones, and within 25% four times in five, though small ones can be far off."}, "notes": ["The gradients are for atoms at rest. Vzz is the tensor's principal value of largest size. A coupling is the size of eQVzz/h, for the isotope's tabulated quadrupole moment Q (Stone, IAEA, INDC(NDS)-0833, 2021). A site's number counts its element's sites in the structure's order."], "values": {"sites": {"Ti1": {"Vzz_1e21_V_per_m2": 3.66, "asymmetry": 0.0, "isotope": "49Ti", "quadrupole_coupling_size_MHz": 21.8, "highest_NQR_line_MHz": 4.68}, "Ti2": {"Vzz_1e21_V_per_m2": 1.78, "asymmetry": 0.0, "isotope": "49Ti", "quadrupole_coupling_size_MHz": 10.6, "highest_NQR_line_MHz": 2.28}, "Ti3": {"Vzz_1e21_V_per_m2": -0.05, "asymmetry": 0.0, "isotope": "49Ti", "quadrupole_coupling_size_MHz": 0.298, "highest_NQR_line_MHz": 0.064}, "Ti4": {"Vzz_1e21_V_per_m2": 0.04, "asymmetry": 0.0, "isotope": "49Ti", "quadrupole_coupling_size_MHz": 0.261, "highest_NQR_line_MHz": 0.056}, "Zn": {"Vzz_1e21_V_per_m2": -9.58, "asymmetry": 0.0, "isotope": "67Zn", "quadrupole_coupling_size_MHz": 28.3, "highest_NQR_line_MHz": 8.48}, "C1": {"Vzz_1e21_V_per_m2": 0.45, "asymmetry": 0.0}, "C2": {"Vzz_1e21_V_per_m2": 0.45, "asymmetry": 0.0}, "N1": {"Vzz_1e21_V_per_m2": -0.51, "asymmetry": 0.0, "Vzz_axis": "along c", "isotope": "14N", "quadrupole_coupling_size_MHz": 0.254, "highest_NQR_line_MHz": 0.191}, "N2": {"Vzz_1e21_V_per_m2": -0.09, "asymmetry": 0.0, "Vzz_axis": "along c", "isotope": "14N", "quadrupole_coupling_size_MHz": 0.042, "highest_NQR_line_MHz": 0.032}}}, "structure": {"cell": {"a": 3.035, "c": 23.234}, "sites": [["Ti", "2c", 0, 0, 0.1564], ["Ti", "2c", 0, 0, 0.3475], ["Ti", "2d", "1/3", "2/3", 0.0521], ["Ti", "2d", "1/3", "2/3", 0.4468], ["Zn", "2d", "1/3", "2/3", 0.253], ["C", "1a", 0, 0, 0], ["C", "2d", "1/3", "2/3", 0.8896], ["N", "1b", 0, 0, 0.5], ["N", "2d", "1/3", "2/3", 0.6052]], "relaxed_in": "r²SCAN", "starting_structure": "a calculated one from the Open Quantum Materials Database"}, "ground_state": {"method": "r²SCAN", "program": "dft", "energy_above_hull_meV_per_atom": 62, "magnetic_order": "none"}, "notes_on_the_results": {"notes": ["By Löwdin's projections, N1's p orbital along the axis of Vzz holds 1.45 electrons, and the two across it 1.44 each on average; N2's p orbital along the axis of Vzz holds 1.43 electrons, and the two across it 1.42 each on average. These counts move charge from anions to cations, so they compare only between sites with like neighbours, and to about 0.03 electron. In our tests an imbalance of under 0.2 electron followed the gradient poorly.", "At Ti1, Ti2, Ti3, Ti4, Zn, C1 and C2, a coarser mesh of k-points may change the gradient by up to a quarter, or by 0.04 × 10²¹ V/m² where it is small."]}, "run_times": {"this_property": ["r²SCAN single point with electric field gradients, 2 runs (16 atoms): 20 s (576 k-points) and 29 s (1,089 k-points) on 16 vCPUs (Intel Xeon).", "r²SCAN single point (16 atoms, 576 k-points): 20 s on 16 vCPUs (Intel Xeon).", "Together these used 18 vCPU-minutes."]}}